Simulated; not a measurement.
{"formula": "K3NiNp2O9", "space_group": "P3m1", "property": "Mössbauer parameters", "of": {"nucleus": "237Np"}, "method": {"name": "r²SCAN", "program": "dft", "known_error": "In our tests its isomer shifts missed 6 measured ones by 6 mm/s on average, of a range of 92."}, "notes": ["The parameters are for atoms at rest. They are calculated with harder PAW data than usual. Velocities are for the γ ray of 59.54 keV. They are calculated without the U, on the structure and in the magnetic order that r²SCAN+U gave. The coupling is eQVzz, for the ground level's tabulated quadrupole moment Q of +3886 mb (Stone, IAEA, INDC(NDS)-0833, 2021). A site's number counts its element's sites in the structure's order.", "The isomer shift is against NpAl₂, from the density at the nucleus by a straight line that is fitted to the measured shifts of 6 sites. So few sites, of which only one is in a metal, make the known error itself unsure. The one of Np(VI) was missed by 16 mm/s when it was left out of the fit. We haven't compared this nucleus's calculated couplings with measured ones.", "Spin–orbit coupling is left out, which can move the gradients at and beside Np. In our tests it moved some heavy elements' by next to nothing, and Bi's in Bi₂Se₃ by over half.", "The gradients are those of the magnetic state, whose order, uneven filling of the orbitals or slight distortion can give a site a gradient or an asymmetry that the structure's symmetry forbids.", "The remaining notes are on the crystal's structure and ground state.", "The ground state's moments on neptunium are the spins alone, without the orbital moments that spin–orbit coupling brings. The real moments on neptunium, and their order, may be quite different, or they may vanish.", "In our tests on oxides, the gap in r²SCAN with a U missed measured ones by 0.5 eV on average, and was about as often too wide as too narrow.", "With spin–orbit coupling a gap in r²SCAN+U is usually too narrow, so it needn't be nearer the real one than the gap without.", "r²SCAN+U can choose the wrong magnetic order, or give one to a crystal that really has none.", "With a U, an order of the d orbitals can distort a crystal far more than it really does."], "caution": "The crystal's structure or ground state is in some doubt; see the notes after the results.", "structure": {"cell": {"a": 5.827, "c": 7.176}, "sites": [["K", "1a", 0, 0, 0], ["K", "1b", "1/3", "2/3", 0.3378], ["K", "1c", "2/3", "1/3", 0.653], ["Ni", "1a", 0, 0, 0.4911], ["Np", "1b", "1/3", "2/3", 0.8181], ["Np", "1c", "2/3", "1/3", 0.1774], ["O", "3d", 0.1713, 0.8287, 0.6661], ["O", "3d", 0.4974, 0.5026, 0.9914], ["O", "3d", 0.8314, 0.1686, 0.3281]], "relaxed_in": "r²SCAN+U (U = 2.4 eV on Ni and 1 eV on Np)", "starting_structure": "a calculated one from the Alexandria database"}, "values": {"sites": {"Np1": {"isomer_shift_mm_per_s": -78, "quadrupole_coupling_mm_per_s": null}, "Np2": {"isomer_shift_mm_per_s": -56, "quadrupole_coupling_mm_per_s": null}}, "mean_isomer_shift_mm_per_s": -67}, "ground_state": {"method": "r²SCAN+U", "program": "dft", "energy_above_hull_meV_per_atom": 78, "magnetic_order": "antiferromagnetic"}, "notes_on_the_results": {"notes": ["At Np1 the calculation gives a quadrupole coupling eQVzz of +4.86 mm/s, from Vzz = +2.48 along c and η = 0, with Vzz in 10²¹ V/m².", "At Np2 the calculation gives a quadrupole coupling eQVzz of +9.76 mm/s, from Vzz = +4.99 along c and η = 0, with Vzz in 10²¹ V/m².", "No quadrupole coupling is given as a value, since the f shell may be partly filled, and this calculation can't be relied on for which of its orbitals are filled.", "No hyperfine field is given, since at Np it usually comes mostly from the 5f electrons' orbital moment, which needs spin–orbit coupling.", "The remaining notes are on the crystal's structure and ground state.", "The crystal's relaxation began in space group P-3m1 with 15 atoms in the primitive cell, and didn't keep that symmetry.", "The electrons with a U may settle in several states, and this is the lowest that a search found in this cell."]}, "run_times": {"this_property": ["r²SCAN single point (30 atoms, 36 k-points, spin-polarised): 89 s on 4 vCPUs (Intel Xeon).", "r²SCAN single point (30 atoms, 144 k-points, spin-polarised): 70 s on 16 vCPUs (Intel Xeon).", "r²SCAN single point with electric field gradients (30 atoms, 144 k-points, spin-polarised, 800 eV cutoff): 3.2 min on 16 vCPUs (Intel Xeon).", "Together these used 76 vCPU-minutes."]}}